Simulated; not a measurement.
{"formula": "Sr2Au3Al4Sb", "space_group": "P-4m2", "property": "optical response and colour of a metal", "method": {"name": "r²SCAN", "program": "dft", "known_error": "In our tests on 21 metals, its reflectance near 633 nm missed the measured one by 4 percentage points in the median, but by 19 to 28 in copper, TiN and AuAl₂, and in an earlier test by 38 in VN."}, "notes": ["The spectrum is that of independent particles, without local fields or spin–orbit coupling. The free electrons' damping isn't calculated, but taken as 0.1 eV. The transitions between bands are smeared by 0.1 eV, and their lifetimes, which would smooth peaks and dips, are left out.", "A reflectance is a flat surface's at normal incidence, and the colour is that of its mirror reflection in daylight. They and ε are means over polarisations. The film is free-standing and has that mean ε, and the sunlight is AM1.5G. The sphere is far smaller than the wavelength, and a value for a range is a mean over photon energy. The dip is the lowest clear local minimum from 390 to 750 nm, and its place is only rough.", "r²SCAN puts the filled d bands of Au too high, so any transitions from them begin too low, in a true metal by some tenths of an eV.", "The lowest plasmon is taken as the first energy at which ε₁ rises through zero with an ε₂ under 2, or under 5 if that zero is sharp. The strongest peak of energy loss can lie far higher. Over 8 eV ε₁ often grazes zero, so the plasmon can be many eV wide, and another zero could have counted. Its energy hasn't been tested against measurement."], "values": {"unscreened_plasma_energy_of_free_electrons_eV": 4.26, "least_unscreened_plasma_energy_over_polarisations_eV": 2.5, "polarisation_of_plasmon_and_onset": "across c", "lowest_plasmon_eV": 12.62, "interband_onset_eV": null, "reflectance_percent": {"450 nm": 50, "550 nm": 51, "633 nm": 51, "650 nm": 53}, "permittivity_at_633_nm": {"ε1": -2.3, "ε2": 12}, "dip_in_reflectance": {"wavelength_nm": 600, "reflectance_percent": 46}, "interband_ε2": {"0.5 eV": 85, "0.75 eV": 64, "1 eV": 40, "1.25 eV": 23, "1.5 eV": 16, "2 eV": 12, "3 eV": 14, "5 eV": 4.6}, "plasmonic_quality_−ε1/ε2_at_633_nm": 0.18, "colour_CIELAB": {"L*": 76, "a*": -3, "b*": -1, "C*": 4}, "sunlight_absorbed_by_an_opaque_piece_percent": 37, "daylight_through_a_10_nm_film_percent": 28, "width_of_hyperbolic_range_eV": 0.0, "absorption_of_a_small_sphere_in_water_um2_per_um3": {"400 to 700 nm": 17, "700 to 1350 nm": 5.9}, "mean_interband_ε2_from_800_to_2500_nm": 43}, "structure": {"cell": {"a": 4.528, "c": 10.797}, "sites": [["Sr", "2g", 0, 0.5, 0.2561], ["Au", "1a", 0, 0, 0], ["Au", "2g", 0, 0.5, 0.6223], ["Al", "1c", 0.5, 0.5, 0.5], ["Al", "1d", 0, 0, 0.5], ["Al", "2g", 0, 0.5, 0.8547], ["Sb", "1b", 0.5, 0.5, 0]], "relaxed_in": "r²SCAN", "starting_structure": "a calculated one from the Alexandria database"}, "ground_state": {"method": "r²SCAN", "program": "dft", "energy_above_hull_meV_per_atom": 127, "magnetic_order": "none"}, "notes_on_the_results": {"notes": ["The free electrons' plasma energy is 4.26 eV (4.9 across c and 2.5 along c). The plasmon is given for light polarised across c, where the crystal conducts best. That polarisation's ε₁ first rises through zero at 2.10 eV, but with an ε₂ of 13 that is too damped to count as a plasmon. The lowest zero that is sharp, or has little loss, is the plasmon at 12.62 eV.", "Up to 8 eV, the mean ε₂ of the transitions between bands has a local peak of 18 at 2.3 eV. For light polarised across c, the ε₂ of the transitions between bands is already over 1 at 0.3 eV, the lowest energy that is looked at, so no onset is given. A clear window, in which it stays under 1 just above the plasmon, is looked for only where the plasmon lies under 5 eV.", "At 633 nm, by axis, ε is −4.3 + 12i across c and 1.8 + 13i along c. Depending on the polarisation, it reflects 54% across c and 45% along c, a contrast of 9 points.", "Between 0.5 and 5 eV, a small sphere of it in water absorbs with its most prominent peak at 2.00 eV, where its cross-section for each volume is 17 μm² per μm³ and ε is −3.0 + 12i for the polarisation that absorbs most. By 5 eV that cross-section has risen further, to 107. The sphere's plasmon needs ε₁ near −3.5 and a small ε₂.", "From 0.3 eV, the lowest energy that is looked at, to 0.73 eV, ε₁ is negative for one polarisation and positive for another, and that is the widest of several such stretches. But to count as hyperbolic it has to be larger in size than ε₂ in both, and no such range is 0.05 eV wide. Within that stretch it comes nearest at 0.48 eV, where ε is −76 + 109i across c and 28 + 82i along c."]}, "run_times": {"this_property": ["r²SCAN single point with independent-particle optics (10 atoms, 256 k-points, 128-point k-mesh for the optics, 127 bands, k·p interpolation between the k-points): 2.1 min on 4 vCPUs (Intel Xeon)."]}}